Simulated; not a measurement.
{"formula": "GeP2", "space_group": "Pa-3", "property": "Bader charges", "method": {"name": "r²SCAN, with Bader's analysis of the density", "program": "our DFT code", "known_error": "In our tests on over 100 crystals, our DFT code's and VASP's mean charges of an element differed by 0.01 e in the median, and by about 0.3 e at most, in perchlorates, where our DFT code's match a calculation with all the electrons."}, "notes": ["A Bader charge is not an oxidation state: in a salt it's usually smaller, and in an alloy it also counts how the atoms share the space.", "Our own script averages the atoms' charges, and gives any maximum of the density on a bond between two like atoms of a non-metal or metalloid to those atoms.", "Electrons between the atoms, as in an electride, count as an atom's unless the density has a maximum there."], "structure": {"cell": {"a": 5.967}, "sites": [["Ge", "4a", 0, 0, 0], ["P", "8c", 0.3974, 0.3974, 0.3974]], "relaxed_in": "r²SCAN", "starting_structure": "a calculated one from the Alexandria database"}, "values": {"mean_charges_e": {"Ge": 0.8, "P": -0.4}, "mean_basin_volumes_Å3": {"Ge": 14.0, "P": 19.6}}, "ground_state": {"method": "r²SCAN", "program": "our DFT code", "energy_above_hull_meV_per_atom": 94, "magnetic_order": "none"}, "notes_on_the_results": {"notes": ["The remaining notes are on the crystal's structure and ground state.", "Another structure of this formula, one built by analogy with a form of SiP₂, in space group Pbam, whose strongest bonds, judged by their lengths, form layers, lies 93 meV per atom below the crystal."]}, "run_times": {"this_property": ["Our DFT code, r²SCAN single point with Bader charges (12 atoms, 432 k-points): 38 s on 4 vCPUs (Intel Xeon)."]}}